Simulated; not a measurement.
{"formula": "Na2CaIrCl8", "space_group": "P2/m", "property": "electric field gradients and quadrupole couplings", "method": {"name": "r²SCAN+rVV10", "program": "dft", "known_error": "These runs use the DFT code's usual PAW data, as the ground state did."}, "notes": ["The gradients are for atoms at rest. Vzz is the tensor's principal value of largest size. A coupling is the size of eQVzz/h, for the isotope's tabulated quadrupole moment Q (Stone, IAEA, INDC(NDS)-0833, 2021). A site's number counts its element's sites in the structure's order.", "Spin–orbit coupling is left out, which can move the gradients at and beside Ir. In our tests it moved some heavy elements' by next to nothing, and Bi's in Bi₂Se₃ by over half.", "The gradients are those of the magnetic state, whose order, uneven filling of the orbitals or slight distortion can give a site a gradient or an asymmetry that the structure's symmetry forbids. Where it makes a site's atoms differ, the largest is given. An NQR line leaves out the hyperfine field of that order, which would split it.", "The gradient at Ir depends on how its open d shell is filled, which spin–orbit coupling, left out here, can change. In our tests on four salts of Fe with nearly degenerate d orbitals, the splittings were mostly 1.6 to 3 times too large.", "The remaining notes are on the crystal's structure and ground state.", "Without a U, the gap in r²SCAN+rVV10 of a compound with moments on an open d shell can be several times too narrow.", "The magnetic orders were compared without spin–orbit coupling, which is strong on Ir, and can change which is lowest.", "r²SCAN+rVV10 can choose the wrong magnetic order, or give one to a crystal that really has none."], "structure": {"cell": {"a": 5.931, "b": 7.94, "c": 6.291, "beta": 90.79}, "sites": [["Na", "2i", 0, 0.2515, 0], ["Ca", "1g", 0.5, 0, 0.5], ["Ir", "1h", 0.5, 0.5, 0.5], ["Cl", "2m", 0.232, 0, 0.1696], ["Cl", "2n", 0.2859, 0.5, 0.1899], ["Cl", "4o", 0.2693, 0.2895, 0.6406]], "relaxed_in": "r²SCAN+rVV10", "starting_structure": "a calculated one from the Alexandria database"}, "values": {"sites": {"Na": {"Vzz_1e21_V_per_m2": 0.64, "asymmetry": 0.43, "isotope": "23Na", "quadrupole_coupling_size_MHz": 1.61, "highest_NQR_line_MHz": 0.829}, "Ca": {"Vzz_1e21_V_per_m2": -4.98, "asymmetry": 0.74, "isotope": "43Ca", "quadrupole_coupling_size_MHz": 4.92, "highest_NQR_line_MHz": 0.992}, "Ir": {"Vzz_1e21_V_per_m2": -31.6, "asymmetry": 0.26, "Vzz_axis": "along b", "isotope": "191Ir", "quadrupole_coupling_size_MHz": 623, "highest_NQR_line_MHz": 315}, "Cl1": {"Vzz_1e21_V_per_m2": 1.51, "asymmetry": 0.76, "isotope": "35Cl", "quadrupole_coupling_size_MHz": 2.98, "highest_NQR_line_MHz": 1.63}, "Cl2": {"Vzz_1e21_V_per_m2": 21.5, "asymmetry": 0.4, "isotope": "35Cl", "quadrupole_coupling_size_MHz": 42.4, "highest_NQR_line_MHz": 21.8}, "Cl3": {"Vzz_1e21_V_per_m2": 21.6, "asymmetry": 0.19, "isotope": "35Cl", "quadrupole_coupling_size_MHz": 42.7, "highest_NQR_line_MHz": 21.5}}}, "ground_state": {"method": "r²SCAN+rVV10", "program": "dft", "energy_above_hull_meV_per_atom": 72, "magnetic_order": "antiferromagnetic"}, "notes_on_the_results": {"notes": ["By Löwdin's projections in the DFT code, Ir's d orbitals hold 7.38 electrons, and dxy + dx²−y² − (dxz + dyz)/2 − dz² is −0.44, with z along the axis of Vzz. These counts move charge from anions to cations, so they compare only between sites with like neighbours, and to about 0.03 electron. A positive imbalance makes Vzz more positive, but uneven p orbitals, which aren't counted, often outweigh it.", "The gradient at Ir is less sure than the known error says.", "The remaining notes are on the crystal's structure and ground state.", "We don't give the band gap with spin–orbit coupling, which is in doubt."]}, "run_times": {"this_property": ["r²SCAN+rVV10 single point with electric field gradients (24 atoms, 168 k-points, spin-polarised): 42 s on 16 vCPUs (Intel Xeon).", "r²SCAN+rVV10 single point (24 atoms, 168 k-points, spin-polarised): 96 s on 16 vCPUs (Intel Xeon).", "Together these used 37 vCPU-minutes."]}}